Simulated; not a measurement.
{"formula": "MgTe", "space_group": "F-43m", "property": "point defect", "of": {"defect": "Cu on Mg's site"}, "method": {"name": "HSE06 supercell at one k-point, with the atoms held where r²SCAN+rVV10 left them after a search in PBEsol, and corrected for its size", "program": "VASP 6.6.1, with our DFT code for the band gap and the permittivities, and pydefect 0.10.1 for the correction", "known_error": "Only two deep acceptors' levels were checked, which were 0.06 and 0.13 eV deeper than measured."}, "notes": ["Charges from +3 to −3 were calculated, in a supercell of 54 atoms whose images lie 13.7 Å apart. There, at one mean-value k-point, away from Γ, VASP relaxed 20 defect structures with PBEsol, and then, with r²SCAN+rVV10, the best at each charge that the defect held. A relaxation stops, often at its first step in the second functional, once it is predicted to gain under 4 meV more in the first or 8 meV in the second, and that gain is counted. One that runs out of steps may have up to 50 meV left. The size correction (after Kumagai and Oba) uses a static permittivity of 7.2.", "Where Cu has a partly filled d or f shell, its levels are less sure, since its structures and spins are r²SCAN's, and a hybrid too can misplace such a shell.", "Only the nearest neighbours are listed, so longer bonds may be left out.", "The remaining notes are on the crystal's structure and ground state.", "The gap in r²SCAN+rVV10 is typically 20 to 30% too narrow, by our tests.", "With spin–orbit coupling a gap in r²SCAN+rVV10 is usually too narrow, so it needn't be nearer the real one than the gap without."], "caution": "Some of these results are doubtful; see the notes after them.", "values": {"host_band_gap_eV": 3.33, "stable_charges": [0, -1], "transition_levels": [{"charges": "0/-1", "above_valence_band_eV": 0.91, "below_conduction_band_eV": 2.42}]}, "structure": {"cell": {"a": 6.441}, "sites": [["Mg", "4a", 0, 0, 0], ["Te", "4c", 0.25, 0.25, 0.25]], "relaxed_in": "r²SCAN+rVV10", "starting_structure": "a calculated one from the Open Quantum Materials Database"}, "ground_state": {"method": "r²SCAN+rVV10", "program": "our DFT code", "energy_above_hull_meV_per_atom": 0, "magnetic_order": "none"}, "notes_on_the_results": {"notes": ["VASP then ran HSE06 on three of the defect's structures and on the perfect cell, with the atoms held. Those are the states that were stable in r²SCAN or might become so, and the hybrid hasn't tested any other charge. The valence-band top is the perfect cell's highest level, moved by r²SCAN's step from its k-point to the true top, and the gap of 3.3 eV is HSE06's by our DFT code. These values leave out spin–orbit coupling, which narrows the ground state's gap by 0.26 eV.", "As the Fermi level rises through the gap, the defect's charge goes from 0 to −1. (0/−1) lies 0.91 eV above the valence-band top and 2.42 eV below the conduction-band bottom. No positive state was found to be stable in the gap (though the crossing (+1/0) lies only 0.06 eV inside the valence band).", "Counting from the valence-band top, the study from r²SCAN+rVV10's energies, in the same gap, has (+1/0) at 0.21 eV; (0/−1) at 1.09 eV.", "At a charge of −1, it has 4 Te at 2.63 Å, where Mg had 4 Te at 2.79 Å. At a charge of 0, with one unpaired electron and 80% of the atoms' spin on one Cu and two Te, it has 4 Te at 2.63 Å, where Mg had 4 Te at 2.79 Å.", "HSE06 often makes so wide a gap too narrow, by a few tenths of an eV or, in the widest, by over 2 eV, so levels may lie further from one edge or both than is given, and one just inside the true gap may be missed."]}, "run_times": {"this_property": ["Our DFT code, r²SCAN single point, 2 runs (2 atoms): 3 s (5×5×5 k-mesh) and 4 s (8×8×8 k-mesh) on 4 vCPUs (Intel Xeon).", "Our DFT code, r²SCAN single point with band energies, 3 runs (2 atoms): from 3 s (5×5×5 k-mesh, bands at 11 k-points) to 6 s (7×7×7 k-mesh, bands at 4 k-points) on 4 vCPUs, summing to 13 s.", "Our DFT code, HSE06 single point (2 atoms, 4×4×4 k-mesh): 6 s on 16 vCPUs (AMD EPYC).", "Our DFT code, r²SCAN DFPT Γ-point phonons, permittivity and Born charges with their ground state (2 atoms, 5×5×5 k-mesh, further k-points of its own for the field's response): 11 s on 4 vCPUs (AMD EPYC).", "pydefect, finite-size charge corrections, 24 runs: 2 to 3 s each on 4 vCPUs, summing to 54 s.", "Its runs, timed or not, include those on the perfect crystal, and the semilocal search for the defect's structures."]}}